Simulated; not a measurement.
{"material": "Pm-3m PrMg(100) on Pm-3m NbRh₃(100)", "family": "joints between two conductors", "design": {"substrate": "NbRh3", "film": "PrMg", "fit": 1}, "method": "One abrupt interface between two stoichiometric slabs in vacuum, at 0 K, with the film strained to the substrate. Indices are on the axes of each space group's standard setting. Each crystal was relaxed beforehand in r²SCAN+rVV10 in VASP. The learned potential PET-MAD ranked its faces and endings, and with D3 chose the arrangement, and but for magnetic metals and some other magnets set the film's thinning and inner displacements and each slab's far face, which DFT holds as they are. r²SCAN+rVV10 in our DFT code (PAW, 480 eV, dipole correction) relaxed up to 6 Å on each side of the interface, and the same atoms of each slab alone, for up to three pairs of endings. The values are those of the pair with the highest work of separation less the cost of its two cuts, which is the potential's less what the bare slabs gain in DFT.", "check_against_measurements": {"summary": "The works were compared with published values for 30 pairs. The 6 pairs of solid elements, whose values rest on estimated surface energies, were 0.27 J/m² off (root mean square), but the 24 of a metal on a carbide, nitride or boride, mostly measured as liquid drops and then raised by 28% (the median by which the solid metals' calculated surface energies exceed their liquids' measured surface tensions), were 1.3 J/m² too high on average, and their differences hardly beat predicting none (1.15 against 1.26 J/m²). The work functions of 41 faces, nearly all of elements, were 0.31 eV off, and 0.11 eV too low on average. Works between other compounds, and the distance, are unchecked. About a fifth of the library was added after this comparison: most of its magnets, ordered alloys and semimetals, every crystal of over 24 atoms, and those with Pr, Nd or a noble gas.", "properties": {"work of separation": {"bar": "missed, with an error in a change of 1.18 J/m², against a bar of 0.45 and 1.44 for predicting no change", "least_change_taken_as_resolved": "1.45 J/m²"}, "contact potential": {"bar": "missed, with an error in a change of 0.41 eV, against a bar of 0.30 and 0.82 for predicting no change", "least_change_taken_as_resolved": "0.45 eV"}}}, "warnings": ["The 4f electrons of Pr are held in the core, as for a trivalent atom, by pslibrary's PAW files with an added f projector that was set by agreement with VASP.", "Nothing tests how far the two crystals would react in time, or whether this interface could be grown. Other faces, endings or oxygen contents can give very different values."], "substrate": {"formula": "NbRh3", "space_group": "Pm-3m", "lattice_lengths_A": [3.86, 3.86, 3.86], "face": "(100)", "cells_in_the_ending": 1, "outer_planes_before_relaxing": "Rh₂, NbRh at 1.9 Å", "on_the_relaxed_bare_face": "each element's outermost atom lies at a depth of 0.0 Å for Rh and 1.7 Å for Nb", "bare_work_function_eV": 4.63}, "film": {"formula": "PrMg", "space_group": "Pm-3m", "lattice_lengths_A": [3.909, 3.909, 3.909], "face": "(100)", "cells_in_the_ending": 1, "outer_planes_before_relaxing": "Pr, Mg at 2.0 Å", "on_the_relaxed_bare_face": "each element's outermost atom lies at a depth of 0.0 Å for Pr and 1.9 Å for Mg", "note": "The lattice lengths are the unstrained crystal's, and the bare levels the strained film's.", "bare_work_function_eV": 2.6}, "fit": "1 cell of PrMg(100) on 1 of NbRh₃(100), with [001] along [010], in 14.9 Å² and 18 atoms; the film is strained by −1.3% and −1.3% in the plane and +2.1% along its normal", "values": {"work_of_separation_J_per_m2": 3.86, "shortest_distance_across_A": 2.86, "contact_potential_eV": -2.04}, "standard_errors": {}, "definitions": {"work_of_separation_J_per_m2": "The energy to part the interface into two relaxed slabs, with the film still strained.", "shortest_distance_across_A": "The shortest distance between an atom of the substrate and one of the film.", "contact_potential_eV": "The film's work function less the substrate's, on the bare faces that join."}, "search": ["the learned potential PET-MAD, with D3's dispersion, relaxed 32 placings of 4 pairs of endings, and has a work of separation of 4.10 J/m² for this one", "NbRh₃ ends, before relaxing and in one cell of its face, in Rh₂, NbRh at 1.9 Å", "PrMg ends, before relaxing and in one cell of its face, in Pr, Mg at 2.0 Å", "the potential has no spin, and was given La in place of Pr"], "other_endings": ["in the same DFT with PrMg ending in Mg, Pr at 2.0 Å, which ranks 0.45 J/m² behind: contact potential −1.16 eV and work of separation 3.42 J/m², with a bare work function of 3.47 eV for PrMg and Mg–Rh nearest across (its joined cell's furthest atom, of Mg, moved 0.49 Å)", "in the same DFT with NbRh₃ ending in NbRh, Rh₂ at 1.9 Å, which ranks 0.77 J/m² behind: contact potential −2.33 eV and work of separation 3.08 J/m², with a bare work function of 4.93 eV for NbRh₃ and Pr–Rh nearest across (its joined cell's furthest atom, of Mg, moved 0.11 Å)"], "bonding": "shortest distance across 2.86 Å (Pr–Rh, the film's atom first); contacts within 1.17 times their covalent radii and 0.7 Å of both atoms' shortest: Pr–Rh 26.9 per nm² at 2.86–2.87 Å", "structure": {"cell_A": [[3.86, 0.0, 0.0], [0.0, 3.86, 0.0], [0.0, 0.0, 35.84]], "symbols": "Nb Rh Rh Rh Nb Rh Rh Rh Nb Rh Rh Rh Mg Pr Mg Pr Mg Pr", "substrate_atoms": 12, "positions_from_the_learned_potential_A": [[0.0, 3.86, 6.92], [1.93, 1.93, 6.87], [3.86, 1.93, 8.73], [1.93, 3.86, 8.73], [3.86, 0.0, 10.72], [1.93, 1.93, 10.68], [0.0, 1.93, 12.59], [1.93, 0.0, 12.59], [3.86, 0.0, 14.56], [1.93, 1.93, 14.52], [0.0, 1.93, 16.42], [1.93, 3.86, 16.42], [1.93, 1.95, 28.97], [3.86, 0.03, 26.89], [1.93, 1.96, 24.83], [3.86, 0.03, 22.82], [1.93, 1.96, 20.78], [3.85, 0.02, 18.45]], "relaxed_positions_A": [[0.0, 3.86, 6.92], [1.93, 1.93, 6.87], [3.86, 1.93, 8.73], [1.93, 3.86, 8.73], [3.86, 0.0, 10.72], [1.93, 1.93, 10.68], [-0.0, 1.93, 12.6], [1.93, 0.0, 12.6], [3.86, 0.0, 14.58], [1.93, 1.93, 14.55], [-0.0, 1.93, 16.41], [1.93, 3.86, 16.41], [1.93, 1.94, 28.78], [3.86, 0.01, 26.7], [1.93, 1.94, 24.64], [3.86, 0.01, 22.67], [1.93, 1.94, 20.75], [3.86, 0.01, 18.52]], "largest_force_eV_per_A": 0.072}, "run_times": ["structure search with the learned potential PET-MAD and D3 (18 atoms): 73 s on 16 vCPUs (Intel Xeon).", "r²SCAN+rVV10 relaxation of a slab in our DFT code, 7 runs (6 to 18 atoms): 9 to 55 s each on 16 vCPUs (AMD EPYC, Intel Xeon).", "r²SCAN+rVV10 single point of a slab in our DFT code, 7 runs (6 to 18 atoms): 6 to 29 s each on 16 vCPUs (AMD EPYC)."]}